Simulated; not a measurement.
{"formula": "La6MgTe8", "space_group": "Fm-3m", "property": "relaxed structure and formation energy", "method": {"name": "r²SCAN+rVV10", "program": "dft"}, "notes": ["A learned potential took the relaxation's first steps, and DFT finished it. No distortion of lower symmetry was looked for, except any that an order of spins or orbitals brings, so the crystal may be unstable against one.", "The values with spin–orbit coupling rest on a further run, with no atom moved. All the others leave it out.", "The hull is built from a list of measured and predicted phases of these elements, in the same method. Most of those were relaxed by a learned potential and then loosely by DFT, which in a few left the potential's cell as it was.", "The states at the Fermi level are averaged over about 0.1 eV.", "A label such as Te1 counts that element's sites, in the structure's order.", "The formation energy is relative to double hcp La, hcp Mg and trigonal Te.", "Our list of phases has no other structure of this formula, so none was compared."], "values": {"formation_energy_eV_per_atom": -1.718, "energy_above_hull_meV_per_atom": 30, "cohesive_energy_eV_per_atom": 4.87, "band_gap_eV": 0.0, "states_at_fermi_level_per_eV_per_atom": 0.34, "unenhanced_sommerfeld_coefficient_mJ_per_K2_per_mol_of_atoms": 0.81, "density_g_per_cm3": 5.89, "volume_Å3_per_atom": 35.33, "magnetic_order": "none", "formation_energy_with_spin_orbit_eV_per_atom": -1.711, "band_gap_with_spin_orbit_eV": 0.0, "states_at_fermi_level_with_spin_orbit_per_eV_per_atom": 0.34, "dimensions_of_bonding": 3, "is_polar": false, "nearest_neighbours_Å": {"Mg–Te": 3.07, "La–Te": 3.21}, "neighbours": {"Mg": "6 Te at 3.07 Å [MgTe₆ octahedron]", "La": "6 Te at 3.21 Å [LaTe₆ octahedron, angles 85 to 95°]", "Te1": "6 La at 3.21 Å", "Te2": "1 Mg at 3.07 Å and 4 La at 3.21 Å"}, "lowest_mixture_of_other_formulas": [{"formula": "LaTe", "space_group": "Fm-3m", "share_of_atoms": 0.533, "formation_energy_eV_per_atom": -1.842, "structure_is_from": "the Materials Project"}, {"formula": "La2Te3", "space_group": "Pnma", "share_of_atoms": 0.333, "formation_energy_eV_per_atom": -1.885, "structure_is_by_analogy": true}, {"formula": "MgTe", "space_group": "P6_3mc", "share_of_atoms": 0.133, "formation_energy_eV_per_atom": -1.029, "structure_is_from": "the Materials Project"}], "energy_above_that_mixture_meV_per_atom": 30}, "structure": {"cell": {"a": 12.846}, "sites": [["Mg", "4a", 0, 0, 0], ["La", "24d", 0, 0.25, 0.25], ["Te", "8c", 0.25, 0.25, 0.25], ["Te", "24e", 0.2392, 0, 0]], "relaxed_in": "r²SCAN+rVV10", "before_relaxation": {"source": "a guess, made by putting other elements into a known structure and scaling its cell", "space_group": "Fm-3m", "cell": {"a": 12.836}, "sites": [["Mg", "4a", 0, 0, 0], ["La", "24d", 0, 0.25, 0.25], ["Te", "8c", 0.25, 0.25, 0.25], ["Te", "24e", 0.2492, 0, 0]]}}, "notes_on_the_results": {"notes": ["Through its 6 Te, Mg shares edges with 12 La. Through its 6 Te, La shares edges with 2 Mg and 8 La, and corners with 6 La (La–Te–La 175 to 180°).", "No lower state came from starting with parallel spins."], "on_the_method": {"known_error": "On compounds with a large volume per atom in our tests, it missed measured formation enthalpies by 0.06 eV per atom and volumes by 1.7% on average. Its competing phases and elements may have used any of our builds. Put on one zero, their energies agreed within 0.13 meV per atom in nine of ten, but about one magnetic run in fifty ended in another state."}}, "run_times": {"relaxation_and_ground_state": ["The learned potential PET-MAD, first guess at the structure, which DFT may not use (15 atoms): 16 s on 4 vCPUs (AMD EPYC).", "r²SCAN+rVV10 single point, 4 runs (15 atoms): from 12 s (4×4×4 k-mesh, light settings) to 21 s (4×4×4 k-mesh, spin-polarised, light settings) on 4 vCPUs, summing to 67 s.", "r²SCAN+rVV10 relaxation, 2 runs (15 atoms): 9 s (4×4×4 k-mesh, 5 steps) and 10 s (6×6×6 k-mesh, 2 steps) on 16 vCPUs.", "r²SCAN+rVV10 single point with band energies (15 atoms, 5×5×5 k-mesh, bands at 32 k-points): 16 s on 16 vCPUs (AMD EPYC).", "r²SCAN+rVV10 single point with density of states (15 atoms, 4×4×4 k-mesh, 8×8×8 k-mesh for the density of states): 13 s on 16 vCPUs (AMD EPYC).", "r²SCAN+rVV10+SOC single point with density of states (15 atoms, 4×4×4 k-mesh, 8×8×8 k-mesh for the density of states): 56 s on 16 vCPUs (Intel Xeon).", "Together these used 33 vCPU-minutes."]}}